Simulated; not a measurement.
{"formula": "NaCdAs", "space_group": "Pnma", "property": "a calculation that gave no result", "of": {"calculation": "an absorption spectrum with spin–orbit coupling", "settings": {"gap": "HSE06", "wavelength": 589, "thickness": 500}}, "method": {"name": "an absorption spectrum with spin–orbit coupling, for the crystal as relaxed in r²SCAN", "program": "dft"}, "caution": "The crystal's structure or ground state is in some doubt; see the notes after the results.", "structure": {"cell": {"a": 7.549, "b": 4.461, "c": 8.071}, "sites": [["Na", "4c", 0.018, 0.25, 0.1741], ["Cd", "4c", 0.1507, 0.25, 0.5749], ["As", "4c", 0.2782, 0.25, 0.8912]], "relaxed_in": "r²SCAN", "starting_structure": "a measured one from the Crystallography Open Database"}, "ground_state": {"method": "r²SCAN", "program": "dft", "energy_above_hull_meV_per_atom": 0, "magnetic_order": "none"}, "notes_on_the_results": {"notes": ["With spin–orbit coupling r²SCAN's bands have no gap, against 0.09 eV without it, and a metal's spectrum with the coupling hasn't been set up here.", "The remaining notes are on the crystal's structure and ground state.", "Learned potentials relaxed some other structures of this formula and put them higher, and DFT didn't calculate them, so one may still be lower.", "In r²SCAN, a gap as narrow as this crystal's is often half the real one, or less."]}, "run_times": {"this_calculation": ["r²SCAN single point (12 atoms, 45 k-points): 13 s on 4 vCPUs (AMD EPYC).", "r²SCAN+SOC single point with band energies (12 atoms, 108 k-points, with a search for the band edges over many further k-points): 24 s on 16 vCPUs (AMD EPYC).", "Together these used 7.3 vCPU-minutes."]}}